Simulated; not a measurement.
{"material": "monolayer antimonene on Os(0001)", "family": "contacts to monolayer semiconductors", "design": {"channel": "antimonene", "contact": "Os", "face": null}, "system": "monolayer antimonene on Os(0001)", "channel": "antimonene", "contact": "Os", "contact_structure": "hcp", "contact_face": "(0001)", "method": "One unstrained sheet on a slab of the contact, relaxed in r²SCAN+rVV10 by our DFT code, with 0.1 eV of Gaussian smearing, from a structure that the learned potential PET-MAD had chosen and relaxed. The free sheet's HSE06 band edges, with spin–orbit shifts from r²SCAN in VASP, are placed by the electrostatic potential at the sheet's innermost atoms. The values are the cells' weighted mean.", "check_against_measurements": {"summary": "Against published spectra of 18 monolayers on clean conductors (such as those of Bruix et al.), hole barriers were 0.20 eV off (root mean square, and 0.64 at worst), and the change from one channel to another 0.13 eV off, while three monolayer transistors' electron barriers (Xing et al. and Liu et al.) were 0.16 to 0.63 eV under the calculated ones. The change from one contact to another is much less sure: in those spectra it was 0.23 eV off, no better than predicting no change (0.20), and in devices, mostly of thicker flakes that were calculated as one sheet, it was 0.34 eV off against 0.42, a gain that rests on one laboratory's series, with only 5 of 14 large calculated changes measured at half their size or more. One more measured contact gave no result, as its relaxation didn't settle. A later comparison, with one spectrum each of MoSSe, WSSe, PtTe₂, phosphorene, arsenene and PbI₂ (such as that of Sakano et al.), was worse: their hole barriers were 0.38 eV off (0.73 for phosphorene), and a change of channel 0.41 eV, against 0.73 for predicting none. Beyond those, only the dichalcogenides of Mo and W, PtSe₂, InSe and GaSe were compared. The other properties, the metallic compounds and most of the other contacts weren't.", "properties": {"electron barrier": {"bar": "missed, with an error of 0.23 eV in a change of contact in spectra, against 0.20 for predicting no change, though it met the bar in devices and, over all the spectra, for a change of channel", "least_change_taken_as_resolved": "0.45 eV"}, "hole barrier": {"bar": "missed, with an error of 0.23 eV in a change of contact in spectra, against 0.20 for predicting no change, though it met the bar in devices and, over all the spectra, for a change of channel", "least_change_taken_as_resolved": "0.45 eV"}}, "failed": {"a barrier's change between two contacts, against spectra": "an error in a change of 0.23 eV, against a bar of 0.40 and 0.20 for predicting no change, though it beat that against devices"}}, "limits": "This is an ideal, clean and static contact to an undoped sheet, unlike a metal that is evaporated straight onto one. The free sheet's edges are moved rigidly, which leaves out the contact's screening of the gap and the mixing of their states. Barriers read from transistors can be far lower. Only pure Fe, Co and Ni have spin, and no charge density wave is looked for, though a contact's free top layer can relax into one. The sheet can shift one thin slab's work function by up to about 0.3 eV.", "caution": "Some of these results are doubtful; see the notes after them.", "definitions": "The electron barrier is the sheet's conduction edge less the Fermi level, and the hole barrier the Fermi level less its valence edge. The spacing is between the two facing planes of atoms. The work of separation parts the two without letting either relax.", "free_sheet": {"structure": "buckled honeycomb", "lattice_A": [4.071, 4.071], "ionisation_energy_eV": 4.9, "electron_affinity_eV": 3.431}, "values": {"electron_barrier_eV": 0.909, "hole_barrier_eV": 0.56, "work_function_of_slab_underside_eV": 5.479, "vacuum_level_change_on_adding_sheet_eV": -1.006, "rigid_work_of_separation_J_per_m2": 1.8, "spacing_between_outer_planes_A": 2.465}, "cells": [{"contact_thickness": "5 planes", "contact_strains": [-0.0064, -0.0064], "area_A2": 57.4, "weight": 0.5, "values": {"electron_barrier_eV": 0.912, "hole_barrier_eV": 0.557, "work_function_of_slab_underside_eV": 5.44, "vacuum_level_change_on_adding_sheet_eV": -0.976, "rigid_work_of_separation_J_per_m2": 1.789, "spacing_between_outer_planes_A": 2.463}, "largest_force_eV_per_A": 0.012, "structure_from_learned_potential": {"cell_A": [[8.141, 0.0, 0.0], [-4.071, 7.051, 0.0], [0.0, 0.0, 26.804]], "symbols": ["Sb", "Sb", "Sb", "Sb", "Sb", "Sb", "Sb", "Sb", "Os", "Os", "Os", "Os", "Os", "Os", "Os", "Os", "Os", "Os", "Os", "Os", "Os", "Os", "Os", "Os", "Os", "Os", "Os", "Os", "Os", "Os", "Os", "Os", "Os", "Os", "Os", "Os", "Os", "Os", "Os", "Os", "Os", "Os", "Os", "Os", "Os", "Os", "Os", "Os", "Os", "Os", "Os", "Os", "Os"], "positions_A": [[6.797, 0.011, 18.001], [8.773, 1.21, 19.804], [4.759, 3.531, 18.002], [6.792, 4.638, 19.802], [10.86, 0.002, 18.262], [12.955, 1.212, 19.788], [8.816, 3.52, 18.004], [10.852, 4.706, 19.667], [5.424, -0.004, 15.587], [4.067, 2.346, 15.589], [2.715, -0.001, 15.616], [2.714, 4.699, 15.545], [1.362, 2.346, 15.588], [0.004, -0.005, 15.588], [0.002, 4.706, 15.588], [6.785, 2.35, 15.564], [5.427, 4.704, 15.589], [0.0, 6.267, 13.478], [2.714, 1.567, 13.478], [-2.714, 6.267, 13.478], [1.357, 3.917, 13.478], [0.0, 1.567, 13.478], [2.714, 6.267, 13.478], [-1.357, 3.917, 13.478], [5.428, 1.567, 13.478], [4.071, 3.917, 13.478], [5.428, 0.0, 11.287], [4.071, 2.35, 11.287], [2.714, 0.0, 11.287], [2.714, 4.7, 11.287], [1.357, 2.35, 11.287], [0.0, 0.0, 11.287], [0.0, 4.7, 11.287], [6.784, 2.35, 11.287], [5.428, 4.7, 11.287], [0.0, 6.267, 9.096], [2.714, 1.567, 9.096], [-2.714, 6.267, 9.096], [1.357, 3.917, 9.096], [0.0, 1.567, 9.096], [2.714, 6.267, 9.096], [-1.357, 3.917, 9.096], [5.428, 1.567, 9.096], [4.071, 3.917, 9.096], [5.428, 0.0, 7.0], [4.071, 2.35, 7.0], [2.714, 0.0, 7.0], [2.714, 4.7, 7.0], [1.357, 2.35, 7.0], [0.0, 0.0, 7.0], [0.0, 4.7, 7.0], [6.784, 2.35, 7.0], [5.428, 4.7, 7.0]]}, "structure_after_dft": {"cell_A": [[8.141, 0.0, 0.0], [-4.071, 7.051, 0.0], [0.0, 0.0, 26.804]], "symbols": ["Sb", "Sb", "Sb", "Sb", "Sb", "Sb", "Sb", "Sb", "Os", "Os", "Os", "Os", "Os", "Os", "Os", "Os", "Os", "Os", "Os", "Os", "Os", "Os", "Os", "Os", "Os", "Os", "Os", "Os", "Os", "Os", "Os", "Os", "Os", "Os", "Os", "Os", "Os", "Os", "Os", "Os", "Os", "Os", "Os", "Os", "Os", "Os", "Os", "Os", "Os", "Os", "Os", "Os", "Os"], "positions_A": [[6.788, 0.017, 17.958], [8.807, 1.187, 19.746], [4.766, 3.52, 17.958], [6.789, 4.684, 19.746], [10.858, 0.001, 18.204], [12.911, 1.187, 19.745], [8.809, 3.519, 17.958], [10.857, 4.702, 19.611], [5.43, -0.013, 15.558], [4.06, 2.358, 15.558], [2.714, 0.0, 15.568], [2.714, 4.7, 15.538], [1.368, 2.358, 15.558], [-0.002, -0.013, 15.558], [0.012, 4.705, 15.558], [6.784, 2.35, 15.558], [5.415, 4.705, 15.558], [0.0, 6.267, 13.468], [2.714, 1.567, 13.468], [-2.714, 6.267, 13.468], [1.357, 3.917, 13.468], [0.0, 1.567, 13.468], [2.714, 6.267, 13.468], [-1.357, 3.917, 13.468], [5.428, 1.567, 13.468], [4.071, 3.917, 13.468], [5.428, 0.0, 11.291], [4.071, 2.35, 11.291], [2.714, 0.0, 11.291], [2.714, 4.7, 11.291], [1.357, 2.35, 11.291], [0.0, 0.0, 11.291], [0.0, 4.7, 11.291], [6.784, 2.35, 11.291], [5.428, 4.7, 11.291], [0.0, 6.267, 9.099], [2.714, 1.567, 9.099], [-2.714, 6.267, 9.099], [1.357, 3.917, 9.099], [0.0, 1.567, 9.099], [2.714, 6.267, 9.099], [-1.357, 3.917, 9.099], [5.428, 1.567, 9.099], [4.071, 3.917, 9.099], [5.428, 0.0, 7.025], [4.071, 2.35, 7.025], [2.714, 0.0, 7.025], [2.714, 4.7, 7.025], [1.357, 2.35, 7.025], [0.0, 0.0, 7.025], [0.0, 4.7, 7.025], [6.784, 2.35, 7.025], [5.428, 4.7, 7.025]]}}, {"contact_thickness": "6 planes", "contact_strains": [-0.0064, -0.0064], "area_A2": 57.4, "weight": 0.5, "values": {"electron_barrier_eV": 0.906, "hole_barrier_eV": 0.563, "work_function_of_slab_underside_eV": 5.517, "vacuum_level_change_on_adding_sheet_eV": -1.036, "rigid_work_of_separation_J_per_m2": 1.812, "spacing_between_outer_planes_A": 2.467}, "largest_force_eV_per_A": 0.004, "structure_from_learned_potential": {"cell_A": [[8.141, 0.0, 0.0], [-4.071, 7.051, 0.0], [0.0, 0.0, 28.979]], "symbols": ["Sb", "Sb", "Sb", "Sb", "Sb", "Sb", "Sb", "Sb", "Os", "Os", "Os", "Os", "Os", "Os", "Os", "Os", "Os", "Os", "Os", "Os", "Os", "Os", "Os", "Os", "Os", "Os", "Os", "Os", "Os", "Os", "Os", "Os", "Os", "Os", "Os", "Os", "Os", "Os", "Os", "Os", "Os", "Os", "Os", "Os", "Os", "Os", "Os", "Os", "Os", "Os", "Os", "Os", "Os", "Os", "Os", "Os", "Os", "Os", "Os", "Os", "Os", "Os"], "positions_A": [[6.798, 0.018, 20.176], [8.778, 1.214, 21.979], [4.762, 3.533, 20.175], [6.796, 4.634, 21.976], [10.858, -0.002, 20.436], [12.95, 1.213, 21.961], [8.824, 3.524, 20.179], [10.86, 4.712, 21.843], [5.424, -0.004, 17.761], [4.067, 2.347, 17.762], [2.715, -0.0, 17.79], [2.714, 4.699, 17.72], [1.362, 2.347, 17.762], [0.004, -0.004, 17.761], [0.002, 4.706, 17.762], [6.784, 2.351, 17.738], [5.426, 4.704, 17.762], [0.0, 6.267, 15.653], [2.714, 1.567, 15.653], [-2.714, 6.267, 15.653], [1.357, 3.917, 15.653], [0.0, 1.567, 15.653], [2.714, 6.267, 15.653], [-1.357, 3.917, 15.653], [5.428, 1.567, 15.653], [4.071, 3.917, 15.653], [5.428, 0.0, 13.458], [4.071, 2.35, 13.458], [2.714, 0.0, 13.458], [2.714, 4.7, 13.458], [1.357, 2.35, 13.458], [0.0, 0.0, 13.458], [0.0, 4.7, 13.458], [6.784, 2.35, 13.458], [5.428, 4.7, 13.458], [0.0, 6.267, 11.29], [2.714, 1.567, 11.29], [-2.714, 6.267, 11.29], [1.357, 3.917, 11.29], [0.0, 1.567, 11.29], [2.714, 6.267, 11.29], [-1.357, 3.917, 11.29], [5.428, 1.567, 11.29], [4.071, 3.917, 11.29], [5.428, 0.0, 9.096], [4.071, 2.35, 9.096], [2.714, 0.0, 9.096], [2.714, 4.7, 9.096], [1.357, 2.35, 9.096], [0.0, 0.0, 9.096], [0.0, 4.7, 9.096], [6.784, 2.35, 9.096], [5.428, 4.7, 9.096], [0.0, 6.267, 7.0], [2.714, 1.567, 7.0], [-2.714, 6.267, 7.0], [1.357, 3.917, 7.0], [0.0, 1.567, 7.0], [2.714, 6.267, 7.0], [-1.357, 3.917, 7.0], [5.428, 1.567, 7.0], [4.071, 3.917, 7.0]]}, "structure_after_dft": {"cell_A": [[8.141, 0.0, 0.0], [-4.071, 7.051, 0.0], [0.0, 0.0, 28.979]], "symbols": ["Sb", "Sb", "Sb", "Sb", "Sb", "Sb", "Sb", "Sb", "Os", "Os", "Os", "Os", "Os", "Os", "Os", "Os", "Os", "Os", "Os", "Os", "Os", "Os", "Os", "Os", "Os", "Os", "Os", "Os", "Os", "Os", "Os", "Os", "Os", "Os", "Os", "Os", "Os", "Os", "Os", "Os", "Os", "Os", "Os", "Os", "Os", "Os", "Os", "Os", "Os", "Os", "Os", "Os", "Os", "Os", "Os", "Os", "Os", "Os", "Os", "Os", "Os", "Os"], "positions_A": [[6.787, 0.026, 20.124], [8.806, 1.188, 21.92], [4.773, 3.514, 20.124], [6.788, 4.682, 21.92], [10.856, 0.001, 20.378], [12.909, 1.186, 21.92], [8.802, 3.515, 20.124], [10.858, 4.702, 21.77], [5.428, -0.009, 17.72], [4.063, 2.355, 17.72], [2.714, 0.0, 17.741], [2.714, 4.7, 17.697], [1.365, 2.355, 17.72], [-0.0, -0.009, 17.72], [0.008, 4.705, 17.72], [6.784, 2.35, 17.724], [5.419, 4.705, 17.72], [0.0, 6.267, 15.627], [2.714, 1.567, 15.627], [-2.714, 6.267, 15.627], [1.357, 3.917, 15.627], [0.0, 1.567, 15.627], [2.714, 6.267, 15.627], [-1.357, 3.917, 15.627], [5.428, 1.567, 15.627], [4.071, 3.917, 15.627], [5.428, 0.0, 13.483], [4.071, 2.35, 13.483], [2.714, 0.0, 13.483], [2.714, 4.7, 13.483], [1.357, 2.35, 13.483], [0.0, 0.0, 13.483], [0.0, 4.7, 13.483], [6.784, 2.35, 13.483], [5.428, 4.7, 13.483], [0.0, 6.267, 11.268], [2.714, 1.567, 11.268], [-2.714, 6.267, 11.268], [1.357, 3.917, 11.268], [0.0, 1.567, 11.268], [2.714, 6.267, 11.268], [-1.357, 3.917, 11.268], [5.428, 1.567, 11.268], [4.071, 3.917, 11.268], [5.428, 0.0, 9.115], [4.071, 2.35, 9.115], [2.714, 0.0, 9.115], [2.714, 4.7, 9.115], [1.357, 2.35, 9.115], [0.0, 0.0, 9.115], [0.0, 4.7, 9.115], [6.784, 2.35, 9.115], [5.428, 4.7, 9.115], [0.0, 6.267, 7.037], [2.714, 1.567, 7.037], [-2.714, 6.267, 7.037], [1.357, 3.917, 7.037], [0.0, 1.567, 7.037], [2.714, 6.267, 7.037], [-1.357, 3.917, 7.037], [5.428, 1.567, 7.037], [4.071, 3.917, 7.037]]}}], "notes_on_the_results": {"notes": ["the sheet is chemically bound, by over 1 J/m², so mixed states may lie in its gap, and the barriers only say where the free sheet's edges would lie"]}, "run_times": ["starting structure from the learned potential PET-MAD, 2 runs (53 to 62 atoms): 34 to 49 s each on 16 vCPUs (AMD EPYC, Intel Xeon).", "r²SCAN+rVV10 relaxation in our DFT code, 2 runs (53 to 62 atoms): 180 to 265 s each on 16 vCPUs (AMD EPYC).", "r²SCAN+rVV10 single point in our DFT code, 2 runs (53 to 62 atoms): 149 to 361 s each on 16 vCPUs (AMD EPYC).", "r²SCAN+rVV10 single points on the whole and its two parts in our DFT code (53 atoms): 128 s on 16 vCPUs (AMD EPYC).", "r²SCAN+rVV10 single points on the whole and its two parts in our DFT code (62 atoms): 79 s on 16 vCPUs (AMD EPYC)."]}